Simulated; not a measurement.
{"series": "Core levels after adsorption of SiMe3(OEt) on hydroxylated amorphous oxides", "what_changes": "the oxide", "about": "These values are gathered from the members' own records, and the series may have further members that aren't given here. A pair of members is compared in the methods that have both. The methods disagree on it if two put it in opposite orders, each by more than any stated margin, and it's otherwise too close to tell if one is within that margin. Signs are counted likewise. A percentage is null where the mean size is within the margin. Agreement between methods doesn't show that they're right.", "quantities": [{"quantity": "Si 2p3/2 binding energy from the clean face's vacuum level, in eV", "methods_and_checks": ["Plane-wave PAW DFT in VASP 6.6.1, as the difference of total energies with and without a core hole, corrected on a surface for the hole's periodic images. Each functional takes the same structure, which r²SCAN+rVV10 in our DFT code relaxed, mostly from a learned potential's proposal. Each element's binding energies are tied to one measured line, so the functionals' agreement on their size shows little, and it's their changes between members that test them. The runs have a frozen core, and on our test molecules r²SCAN's 2p shifts of Al, Si, P and S were on average 6 to 7% larger than all-electron PySCF's, by up to 0.6 eV, and some metals' were off by as large a share or more. A small shift whose initial- and final-state parts nearly cancel can be off by a larger one. A member with unlike atoms of an element gives the sort that its note names. Unless the quantity names an element, that atom can be of another element from one member to the next, as the one that binds comes first. Outside metals each face has its own zero, its vacuum level, so a change of binding energy between faces includes that of their potentials, and spectra wouldn't show it as it stands. Members can differ in their site and coverage, and their own records have the known errors."], "members": [{"member": "amorphous Al₂O₃ with 7.2 OH per nm²", "note": "2p3/2 of Si in SiMe3(OEt), bonded to O and 3 C; its sort is unchecked against measurements", "r²SCAN": 106.75, "HSE06": 106.81, "PBEsol": 106.66}, {"member": "amorphous SiO₂ with 4.1 OH per nm²", "note": "2p3/2 of Si in SiMe3(OEt) (which has no bond to the surface), bonded to O and 3 C; its sort is unchecked against measurements", "r²SCAN": 106.11, "HSE06": 106.13, "PBEsol": 106.04}, {"member": "amorphous HfO₂ with 6.7 OH per nm²", "note": "2p3/2 of Si in SiMe3(OEt), bonded to O and 3 C; its sort is unchecked against measurements", "r²SCAN": 105.81, "HSE06": 105.86, "PBEsol": 105.72}], "agreement": {"margin": 0.1, "all methods": {"on_each_member's_sign": {"agree": 3, "disagree": 0}, "on_each_pair's_order": {"agree": 3, "disagree": 0}}, "HSE06 against r²SCAN": {"on_each_member's_sign": {"agree": 3, "disagree": 0}, "on_each_pair's_order": {"agree": 3, "disagree": 0}, "mean_difference": 0.0433, "mean_absolute_difference_as_percent_of_the_mean_size": 0.0, "mean_absolute_difference_in_changes_between_members_as_percent_of_their_mean_size": 4.3}, "PBEsol against r²SCAN": {"on_each_member's_sign": {"agree": 3, "disagree": 0}, "on_each_pair's_order": {"agree": 3, "disagree": 0}, "mean_difference": -0.0833, "mean_absolute_difference_as_percent_of_the_mean_size": 0.1, "mean_absolute_difference_in_changes_between_members_as_percent_of_their_mean_size": 2.1}}}, {"quantity": "shift from free SiMe3(OEt)'s Si bonded to O and 3 C, in eV", "methods_and_checks": ["Plane-wave PAW DFT in VASP 6.6.1, as the difference of total energies with and without a core hole, corrected on a surface for the hole's periodic images. Each functional takes the same structure, which r²SCAN+rVV10 in our DFT code relaxed, mostly from a learned potential's proposal. Each element's binding energies are tied to one measured line, so the functionals' agreement on their size shows little, and it's their changes between members that test them. The runs have a frozen core, and on our test molecules r²SCAN's 2p shifts of Al, Si, P and S were on average 6 to 7% larger than all-electron PySCF's, by up to 0.6 eV, and some metals' were off by as large a share or more. A small shift whose initial- and final-state parts nearly cancel can be off by a larger one. A member with unlike atoms of an element gives the sort that its note names. Unless the quantity names an element, that atom can be of another element from one member to the next, as the one that binds comes first. Outside metals each face has its own zero, its vacuum level, so a change of binding energy between faces includes that of their potentials, and spectra wouldn't show it as it stands. Members can differ in their site and coverage, and their own records have the known errors."], "members": [{"member": "amorphous Al₂O₃ with 7.2 OH per nm²", "note": "2p3/2 of Si in SiMe3(OEt), bonded to O and 3 C; counted from free SiMe3(OEt)'s Si bonded to O and 3 C; its sort is unchecked against measurements", "r²SCAN": 0.51, "HSE06": 0.54, "PBEsol": 0.43}, {"member": "amorphous SiO₂ with 4.1 OH per nm²", "note": "2p3/2 of Si in SiMe3(OEt) (which has no bond to the surface), bonded to O and 3 C; counted from free SiMe3(OEt)'s Si bonded to O and 3 C; its sort is unchecked against measurements", "r²SCAN": -0.13, "HSE06": -0.14, "PBEsol": -0.19}, {"member": "amorphous HfO₂ with 6.7 OH per nm²", "note": "2p3/2 of Si in SiMe3(OEt), bonded to O and 3 C; counted from free SiMe3(OEt)'s Si bonded to O and 3 C; its sort is unchecked against measurements", "r²SCAN": -0.43, "HSE06": -0.41, "PBEsol": -0.51}], "agreement": {"margin": 0.1, "all methods": {"on_each_member's_sign": {"agree": 3, "disagree": 0}, "on_each_pair's_order": {"agree": 3, "disagree": 0}}, "HSE06 against r²SCAN": {"on_each_member's_sign": {"agree": 3, "disagree": 0}, "on_each_pair's_order": {"agree": 3, "disagree": 0}, "mean_difference": 0.0133, "mean_absolute_difference_as_percent_of_the_mean_size": 5.6, "mean_absolute_difference_in_changes_between_members_as_percent_of_their_mean_size": 4.3}, "PBEsol against r²SCAN": {"on_each_member's_sign": {"agree": 3, "disagree": 0}, "on_each_pair's_order": {"agree": 3, "disagree": 0}, "mean_difference": -0.0733, "mean_absolute_difference_as_percent_of_the_mean_size": 20.6, "mean_absolute_difference_in_changes_between_members_as_percent_of_their_mean_size": 2.1}}}, {"quantity": "O 1s binding energy from the clean face's vacuum level, in eV", "methods_and_checks": ["Plane-wave PAW DFT in VASP 6.6.1, as the difference of total energies with and without a core hole, corrected on a surface for the hole's periodic images. Each functional takes the same structure, which r²SCAN+rVV10 in our DFT code relaxed, mostly from a learned potential's proposal. Each element's binding energies are tied to one measured line, so the functionals' agreement on their size shows little, and it's their changes between members that test them. The runs have a frozen core, and on our test molecules r²SCAN's 2p shifts of Al, Si, P and S were on average 6 to 7% larger than all-electron PySCF's, by up to 0.6 eV, and some metals' were off by as large a share or more. A small shift whose initial- and final-state parts nearly cancel can be off by a larger one. A member with unlike atoms of an element gives the sort that its note names. Unless the quantity names an element, that atom can be of another element from one member to the next, as the one that binds comes first. Outside metals each face has its own zero, its vacuum level, so a change of binding energy between faces includes that of their potentials, and spectra wouldn't show it as it stands. Members can differ in their site and coverage, and their own records have the known errors."], "members": [{"member": "amorphous Al₂O₃ with 7.2 OH per nm²", "note": "1s of O in SiMe3(OEt), bonded to C and Si, and to Al of the surface; its sort is unchecked against measurements", "r²SCAN": 538.4, "HSE06": 538.4, "PBEsol": 538.4}, {"member": "amorphous SiO₂ with 4.1 OH per nm²", "note": "1s of O in SiMe3(OEt) (which has no bond to the surface), bonded to C and Si; its sort is unchecked against measurements", "r²SCAN": 537.58, "HSE06": 537.53, "PBEsol": 537.63}, {"member": "amorphous HfO₂ with 6.7 OH per nm²", "note": "1s of O in SiMe3(OEt), bonded to C and Si, and to Hf of the surface; its sort is unchecked against measurements", "r²SCAN": 537.1, "HSE06": 537.09, "PBEsol": 537.11}], "agreement": {"margin": 0.1, "all methods": {"on_each_member's_sign": {"agree": 3, "disagree": 0}, "on_each_pair's_order": {"agree": 3, "disagree": 0}}, "HSE06 against r²SCAN": {"on_each_member's_sign": {"agree": 3, "disagree": 0}, "on_each_pair's_order": {"agree": 3, "disagree": 0}, "mean_difference": -0.02, "mean_absolute_difference_as_percent_of_the_mean_size": 0.0, "mean_absolute_difference_in_changes_between_members_as_percent_of_their_mean_size": 3.8}, "PBEsol against r²SCAN": {"on_each_member's_sign": {"agree": 3, "disagree": 0}, "on_each_pair's_order": {"agree": 3, "disagree": 0}, "mean_difference": 0.02, "mean_absolute_difference_as_percent_of_the_mean_size": 0.0, "mean_absolute_difference_in_changes_between_members_as_percent_of_their_mean_size": 3.8}}}, {"quantity": "shift from free SiMe3(OEt)'s O bonded to C and Si, in eV", "methods_and_checks": ["Plane-wave PAW DFT in VASP 6.6.1, as the difference of total energies with and without a core hole, corrected on a surface for the hole's periodic images. Each functional takes the same structure, which r²SCAN+rVV10 in our DFT code relaxed, mostly from a learned potential's proposal. Each element's binding energies are tied to one measured line, so the functionals' agreement on their size shows little, and it's their changes between members that test them. The runs have a frozen core, and on our test molecules r²SCAN's 2p shifts of Al, Si, P and S were on average 6 to 7% larger than all-electron PySCF's, by up to 0.6 eV, and some metals' were off by as large a share or more. A small shift whose initial- and final-state parts nearly cancel can be off by a larger one. A member with unlike atoms of an element gives the sort that its note names. Unless the quantity names an element, that atom can be of another element from one member to the next, as the one that binds comes first. Outside metals each face has its own zero, its vacuum level, so a change of binding energy between faces includes that of their potentials, and spectra wouldn't show it as it stands. Members can differ in their site and coverage, and their own records have the known errors."], "members": [{"member": "amorphous Al₂O₃ with 7.2 OH per nm²", "note": "1s of O in SiMe3(OEt), bonded to C and Si, and to Al of the surface; counted from free SiMe3(OEt)'s O bonded to C and Si; its sort is unchecked against measurements", "r²SCAN": 1.07, "HSE06": 1.09, "PBEsol": 0.97}, {"member": "amorphous SiO₂ with 4.1 OH per nm²", "note": "1s of O in SiMe3(OEt) (which has no bond to the surface), bonded to C and Si; counted from free SiMe3(OEt)'s O bonded to C and Si; its sort is unchecked against measurements", "r²SCAN": 0.24, "HSE06": 0.23, "PBEsol": 0.2}, {"member": "amorphous HfO₂ with 6.7 OH per nm²", "note": "1s of O in SiMe3(OEt), bonded to C and Si, and to Hf of the surface; counted from free SiMe3(OEt)'s O bonded to C and Si; its sort is unchecked against measurements", "r²SCAN": -0.23, "HSE06": -0.21, "PBEsol": -0.32}], "agreement": {"margin": 0.1, "all methods": {"on_each_member's_sign": {"agree": 3, "disagree": 0}, "on_each_pair's_order": {"agree": 3, "disagree": 0}}, "HSE06 against r²SCAN": {"on_each_member's_sign": {"agree": 3, "disagree": 0}, "on_each_pair's_order": {"agree": 3, "disagree": 0}, "mean_difference": 0.01, "mean_absolute_difference_as_percent_of_the_mean_size": 3.2, "mean_absolute_difference_in_changes_between_members_as_percent_of_their_mean_size": 2.3}, "PBEsol against r²SCAN": {"on_each_member's_sign": {"agree": 3, "disagree": 0}, "on_each_pair's_order": {"agree": 3, "disagree": 0}, "mean_difference": -0.0767, "mean_absolute_difference_as_percent_of_the_mean_size": 14.9, "mean_absolute_difference_in_changes_between_members_as_percent_of_their_mean_size": 4.6}}}, {"quantity": "C 1s binding energy from the clean face's vacuum level, in eV", "methods_and_checks": ["Plane-wave PAW DFT in VASP 6.6.1, as the difference of total energies with and without a core hole, corrected on a surface for the hole's periodic images. Each functional takes the same structure, which r²SCAN+rVV10 in our DFT code relaxed, mostly from a learned potential's proposal. Each element's binding energies are tied to one measured line, so the functionals' agreement on their size shows little, and it's their changes between members that test them. The runs have a frozen core, and on our test molecules r²SCAN's 2p shifts of Al, Si, P and S were on average 6 to 7% larger than all-electron PySCF's, by up to 0.6 eV, and some metals' were off by as large a share or more. A small shift whose initial- and final-state parts nearly cancel can be off by a larger one. A member with unlike atoms of an element gives the sort that its note names. Unless the quantity names an element, that atom can be of another element from one member to the next, as the one that binds comes first. Outside metals each face has its own zero, its vacuum level, so a change of binding energy between faces includes that of their potentials, and spectra wouldn't show it as it stands. Members can differ in their site and coverage, and their own records have the known errors."], "members": [{"member": "amorphous Al₂O₃ with 7.2 OH per nm²", "note": "1s of C in SiMe3(OEt), bonded to 2 H, O and C; its sort is unchecked against measurements", "r²SCAN": 292.33, "HSE06": 292.41, "PBEsol": 292.22}, {"member": "amorphous SiO₂ with 4.1 OH per nm²", "note": "1s of C in SiMe3(OEt) (which has no bond to the surface), bonded to 3 H and Si; its sort is unchecked against measurements", "r²SCAN": 289.46, "HSE06": 289.47, "PBEsol": 289.47}, {"member": "amorphous HfO₂ with 6.7 OH per nm²", "note": "1s of C in SiMe3(OEt), bonded to 2 H, O and C; its sort is unchecked against measurements", "r²SCAN": 291.12, "HSE06": 291.18, "PBEsol": 291.0}]}, {"quantity": "shift from free SiMe3(OEt)'s C bonded to 2 H, O and C, in eV", "methods_and_checks": ["Plane-wave PAW DFT in VASP 6.6.1, as the difference of total energies with and without a core hole, corrected on a surface for the hole's periodic images. Each functional takes the same structure, which r²SCAN+rVV10 in our DFT code relaxed, mostly from a learned potential's proposal. Each element's binding energies are tied to one measured line, so the functionals' agreement on their size shows little, and it's their changes between members that test them. The runs have a frozen core, and on our test molecules r²SCAN's 2p shifts of Al, Si, P and S were on average 6 to 7% larger than all-electron PySCF's, by up to 0.6 eV, and some metals' were off by as large a share or more. A small shift whose initial- and final-state parts nearly cancel can be off by a larger one. A member with unlike atoms of an element gives the sort that its note names. Unless the quantity names an element, that atom can be of another element from one member to the next, as the one that binds comes first. Outside metals each face has its own zero, its vacuum level, so a change of binding energy between faces includes that of their potentials, and spectra wouldn't show it as it stands. Members can differ in their site and coverage, and their own records have the known errors."], "members": [{"member": "amorphous Al₂O₃ with 7.2 OH per nm²", "note": "1s of C in SiMe3(OEt), bonded to 2 H, O and C; counted from free SiMe3(OEt)'s C bonded to 2 H, O and C; its sort is unchecked against measurements", "r²SCAN": 0.3, "HSE06": 0.34, "PBEsol": 0.2}, {"member": "amorphous SiO₂ with 4.1 OH per nm²", "note": "1s of C in SiMe3(OEt) (which has no bond to the surface), bonded to 2 H, O and C; counted from free SiMe3(OEt)'s C bonded to 2 H, O and C; its sort is unchecked against measurements", "r²SCAN": -0.05, "HSE06": -0.05, "PBEsol": -0.1}, {"member": "amorphous HfO₂ with 6.7 OH per nm²", "note": "1s of C in SiMe3(OEt), bonded to 2 H, O and C; counted from free SiMe3(OEt)'s C bonded to 2 H, O and C; its sort is unchecked against measurements", "r²SCAN": -0.92, "HSE06": -0.89, "PBEsol": -1.02}], "agreement": {"margin": 0.1, "all methods": {"on_each_member's_sign": {"agree": 2, "disagree": 0, "too_close_to_tell": 1}, "on_each_pair's_order": {"agree": 3, "disagree": 0}}, "HSE06 against r²SCAN": {"on_each_member's_sign": {"agree": 2, "disagree": 0, "too_close_to_tell": 1}, "on_each_pair's_order": {"agree": 3, "disagree": 0}, "mean_difference": 0.0233, "mean_absolute_difference_as_percent_of_the_mean_size": 5.5, "mean_absolute_difference_in_changes_between_members_as_percent_of_their_mean_size": 3.3}, "PBEsol against r²SCAN": {"on_each_member's_sign": {"agree": 2, "disagree": 0, "too_close_to_tell": 1}, "on_each_pair's_order": {"agree": 3, "disagree": 0}, "mean_difference": -0.0833, "mean_absolute_difference_as_percent_of_the_mean_size": 19.7, "mean_absolute_difference_in_changes_between_members_as_percent_of_their_mean_size": 4.1}}}, {"quantity": "shift from free SiMe3(OEt)'s C bonded to 3 H and Si, in eV", "methods_and_checks": ["Plane-wave PAW DFT in VASP 6.6.1, as the difference of total energies with and without a core hole, corrected on a surface for the hole's periodic images. Each functional takes the same structure, which r²SCAN+rVV10 in our DFT code relaxed, mostly from a learned potential's proposal. Each element's binding energies are tied to one measured line, so the functionals' agreement on their size shows little, and it's their changes between members that test them. The runs have a frozen core, and on our test molecules r²SCAN's 2p shifts of Al, Si, P and S were on average 6 to 7% larger than all-electron PySCF's, by up to 0.6 eV, and some metals' were off by as large a share or more. A small shift whose initial- and final-state parts nearly cancel can be off by a larger one. A member with unlike atoms of an element gives the sort that its note names. Unless the quantity names an element, that atom can be of another element from one member to the next, as the one that binds comes first. Outside metals each face has its own zero, its vacuum level, so a change of binding energy between faces includes that of their potentials, and spectra wouldn't show it as it stands. Members can differ in their site and coverage, and their own records have the known errors."], "members": [{"member": "amorphous Al₂O₃ with 7.2 OH per nm²", "note": "1s of C in SiMe3(OEt), bonded to 3 H and Si; counted from free SiMe3(OEt)'s C bonded to 3 H and Si; its sort is unchecked against measurements", "r²SCAN": 0.03, "HSE06": 0.06, "PBEsol": -0.03}, {"member": "amorphous SiO₂ with 4.1 OH per nm²", "note": "1s of C in SiMe3(OEt) (which has no bond to the surface), bonded to 3 H and Si; counted from free SiMe3(OEt)'s C bonded to 3 H and Si; its sort is unchecked against measurements", "r²SCAN": -0.3, "HSE06": -0.31, "PBEsol": -0.34}, {"member": "amorphous HfO₂ with 6.7 OH per nm²", "note": "1s of C in SiMe3(OEt), bonded to 3 H and Si; counted from free SiMe3(OEt)'s C bonded to 3 H and Si; its sort is unchecked against measurements", "r²SCAN": -0.96, "HSE06": -0.94, "PBEsol": -1.03}], "agreement": {"margin": 0.1, "all methods": {"on_each_member's_sign": {"agree": 2, "disagree": 0, "too_close_to_tell": 1}, "on_each_pair's_order": {"agree": 3, "disagree": 0}}, "HSE06 against r²SCAN": {"on_each_member's_sign": {"agree": 2, "disagree": 0, "too_close_to_tell": 1}, "on_each_pair's_order": {"agree": 3, "disagree": 0}, "mean_difference": 0.0133, "mean_absolute_difference_as_percent_of_the_mean_size": 4.7, "mean_absolute_difference_in_changes_between_members_as_percent_of_their_mean_size": 4.0}, "PBEsol against r²SCAN": {"on_each_member's_sign": {"agree": 2, "disagree": 0, "too_close_to_tell": 1}, "on_each_pair's_order": {"agree": 3, "disagree": 0}, "mean_difference": -0.0567, "mean_absolute_difference_as_percent_of_the_mean_size": 13.2, "mean_absolute_difference_in_changes_between_members_as_percent_of_their_mean_size": 3.0}}}, {"quantity": "shift from free SiMe3(OEt)'s C bonded to 3 H and C, in eV", "methods_and_checks": ["Plane-wave PAW DFT in VASP 6.6.1, as the difference of total energies with and without a core hole, corrected on a surface for the hole's periodic images. Each functional takes the same structure, which r²SCAN+rVV10 in our DFT code relaxed, mostly from a learned potential's proposal. Each element's binding energies are tied to one measured line, so the functionals' agreement on their size shows little, and it's their changes between members that test them. The runs have a frozen core, and on our test molecules r²SCAN's 2p shifts of Al, Si, P and S were on average 6 to 7% larger than all-electron PySCF's, by up to 0.6 eV, and some metals' were off by as large a share or more. A small shift whose initial- and final-state parts nearly cancel can be off by a larger one. A member with unlike atoms of an element gives the sort that its note names. Unless the quantity names an element, that atom can be of another element from one member to the next, as the one that binds comes first. Outside metals each face has its own zero, its vacuum level, so a change of binding energy between faces includes that of their potentials, and spectra wouldn't show it as it stands. Members can differ in their site and coverage, and their own records have the known errors."], "members": [{"member": "amorphous Al₂O₃ with 7.2 OH per nm²", "note": "1s of C in SiMe3(OEt), bonded to 3 H and C; counted from free SiMe3(OEt)'s C bonded to 3 H and C; its sort is unchecked against measurements", "r²SCAN": -0.01, "HSE06": 0.02, "PBEsol": -0.1}, {"member": "amorphous SiO₂ with 4.1 OH per nm²", "note": "1s of C in SiMe3(OEt) (which has no bond to the surface), bonded to 3 H and C; counted from free SiMe3(OEt)'s C bonded to 3 H and C; its sort is unchecked against measurements", "r²SCAN": -0.21, "HSE06": -0.21, "PBEsol": -0.27}, {"member": "amorphous HfO₂ with 6.7 OH per nm²", "note": "1s of C in SiMe3(OEt), bonded to 3 H and C; counted from free SiMe3(OEt)'s C bonded to 3 H and C; its sort is unchecked against measurements", "r²SCAN": -0.76, "HSE06": -0.74, "PBEsol": -0.88}], "agreement": {"margin": 0.1, "all methods": {"on_each_member's_sign": {"agree": 2, "disagree": 0, "too_close_to_tell": 1}, "on_each_pair's_order": {"agree": 3, "disagree": 0}}, "HSE06 against r²SCAN": {"on_each_member's_sign": {"agree": 2, "disagree": 0, "too_close_to_tell": 1}, "on_each_pair's_order": {"agree": 3, "disagree": 0}, "mean_difference": 0.0167, "mean_absolute_difference_as_percent_of_the_mean_size": 5.1, "mean_absolute_difference_in_changes_between_members_as_percent_of_their_mean_size": 4.0}, "PBEsol against r²SCAN": {"on_each_member's_sign": {"agree": 2, "disagree": 0, "too_close_to_tell": 1}, "on_each_pair's_order": {"agree": 3, "disagree": 0}, "mean_difference": -0.09, "mean_absolute_difference_as_percent_of_the_mean_size": 27.6, "mean_absolute_difference_in_changes_between_members_as_percent_of_their_mean_size": 8.0}}}, {"quantity": "shift from the substrate's own line, of a surface atom that the species has changed, in eV", "methods_and_checks": ["Plane-wave PAW DFT in VASP 6.6.1, as the difference of total energies with and without a core hole, corrected on a surface for the hole's periodic images. Each functional takes the same structure, which r²SCAN+rVV10 in our DFT code relaxed, mostly from a learned potential's proposal. Each element's binding energies are tied to one measured line, so the functionals' agreement on their size shows little, and it's their changes between members that test them. The runs have a frozen core, and on our test molecules r²SCAN's 2p shifts of Al, Si, P and S were on average 6 to 7% larger than all-electron PySCF's, by up to 0.6 eV, and some metals' were off by as large a share or more. A small shift whose initial- and final-state parts nearly cancel can be off by a larger one. A member with unlike atoms of an element gives the sort that its note names. Unless the quantity names an element, that atom can be of another element from one member to the next, as the one that binds comes first. Outside metals each face has its own zero, its vacuum level, so a change of binding energy between faces includes that of their potentials, and spectra wouldn't show it as it stands. Members can differ in their site and coverage, and their own records have the known errors."], "members": [{"member": "amorphous Al₂O₃ with 7.2 OH per nm²", "note": "2p3/2 of surface Al bonded to 5 O, and to O of the species; its sort is unchecked against measurements", "r²SCAN": 0.77, "HSE06": 0.79, "PBEsol": 0.73}, {"member": "amorphous HfO₂ with 6.7 OH per nm²", "note": "4f7/2 of surface Hf bonded to 6 O, and to O of the species; its sort is unchecked against measurements", "r²SCAN": 0.33, "HSE06": 0.35, "PBEsol": 0.3}], "agreement": {"margin": 0.1, "all methods": {"on_each_member's_sign": {"agree": 2, "disagree": 0}, "on_each_pair's_order": {"agree": 1, "disagree": 0}}, "HSE06 against r²SCAN": {"on_each_member's_sign": {"agree": 2, "disagree": 0}, "on_each_pair's_order": {"agree": 1, "disagree": 0}, "mean_difference": 0.02, "mean_absolute_difference_as_percent_of_the_mean_size": 3.6, "mean_absolute_difference_in_changes_between_members_as_percent_of_their_mean_size": 0.0}, "PBEsol against r²SCAN": {"on_each_member's_sign": {"agree": 2, "disagree": 0}, "on_each_pair's_order": {"agree": 1, "disagree": 0}, "mean_difference": -0.035, "mean_absolute_difference_as_percent_of_the_mean_size": 6.4, "mean_absolute_difference_in_changes_between_members_as_percent_of_their_mean_size": 2.3}}}]}